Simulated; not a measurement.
{"formula": "Ca3GeS4", "space_group": "Pmm2", "property": "relaxed structure and formation energy", "method": {"name": "r²SCAN", "program": "dft", "known_error": "On compounds other than oxides and halides in our tests, it missed measured formation enthalpies by 0.06 eV per atom and volumes by 1.6% on average. Its competing phases and elements may have used any of our builds. Put on one zero, their energies agreed within 0.13 meV per atom in nine of ten, but about one magnetic run in fifty ended in another state."}, "notes": ["A learned potential took the relaxation's first steps, and DFT finished it. No distortion of lower symmetry was looked for, except any that an order of spins or orbitals brings, so the crystal may be unstable against one.", "The hull is built from a list of measured and predicted phases of these elements, in the same method. Most of those were relaxed by a learned potential and then loosely by DFT, which in a few left the potential's cell as it was.", "A label such as Ca1 counts that element's sites, in the structure's order.", "The formation energy is relative to fcc Ca, diamond Ge and orthorhombic S₈.", "Our list of phases has no other structure of this formula, so none was compared.", "The gap in r²SCAN is typically 20 to 30% too narrow, by our tests."], "structure": {"cell": {"a": 3.962, "b": 11.329, "c": 4.04}, "sites": [["Ca", "1a", 0, 0, 0], ["Ca", "2h", 0.5, 0.2525, 0.4954], ["Ge", "1b", 0, 0.5, 0.0275], ["S", "1c", 0.5, 0, 0.4998], ["S", "1d", 0.5, 0.5, 0.415], ["S", "2g", 0, 0.2529, 0.9978]], "relaxed_in": "r²SCAN", "before_relaxation": {"source": "a calculated one from the Open Quantum Materials Database", "space_group": "Pmm2", "cell": {"a": 3.976, "b": 11.352, "c": 4.039}, "sites": [["Ca", "1a", 0, 0, 0], ["Ca", "2h", 0.5, 0.2522, 0.4906], ["Ge", "1b", 0, 0.5, 0.0223], ["S", "1c", 0.5, 0, 0.5], ["S", "1d", 0.5, 0.5, 0.4209], ["S", "2g", 0, 0.2525, 0.9926]]}}, "values": {"formation_energy_eV_per_atom": -1.873, "energy_above_hull_meV_per_atom": 61, "cohesive_energy_eV_per_atom": 4.62, "band_gap_eV": 1.35, "gap_is_direct": false, "least_direct_gap_eV": 1.36, "density_g_per_cm3": 2.94, "volume_Å3_per_atom": 22.66, "magnetic_order": "none", "dimensions_of_bonding": 3, "is_polar": true, "nearest_neighbours_Å": {"Ge–S": 2.52, "Ca–S": 2.82}, "neighbours": {"Ca1": "6 S (4 at 2.83 and 2 at 2.87 Å) [CaS₆ octahedron]", "Ca2": "6 S (3 at 2.82, 2 at 2.84 and 1 at 2.86 Å) [CaS₆ octahedron, angles 85 to 95°]", "Ge": "4 S (2 at 2.52 and 2 at 2.80 Å) [GeS₄, with angles of 92, 103 and 175°; 2 more S at 3.17 Å]", "S1": "6 Ca (4 at 2.83 and 2 at 2.86 Å)", "S2": "2 Ge at 2.52 Å (103° apart) and 2 Ca at 2.82 Å", "S3": "1 Ge at 2.80 Å and 5 Ca (2 at 2.82, 2 at 2.84 and 1 at 2.87 Å)"}, "shortest_distances_of_other_pairs_Å": {"Ca–Ge": 3.92, "Ca–Ca": 3.96, "Ge–Ge": 3.96}, "lowest_mixture_of_other_formulas": [{"formula": "CaS", "space_group": "Fm-3m", "share_of_atoms": 0.5, "formation_energy_eV_per_atom": -2.461, "structure_is_from": "the Materials Project"}, {"formula": "Ca2GeS4", "space_group": "Pnma", "share_of_atoms": 0.438, "formation_energy_eV_per_atom": -1.609, "structure_is_from": "the Materials Project"}, {"formula": "Ge", "share_of_atoms": 0.062}], "energy_above_that_mixture_meV_per_atom": 61}, "notes_on_the_results": {"notes": ["Through its 6 S, Ca1 shares edges with 12 Ca, and corners with 4 Ca (Ca–S–Ca 180°) and 2 Ge. Through its 6 S, Ca2 shares edges with 8 Ca and 2 Ge, and corners with 6 Ca (Ca–S–Ca 167 to 180°) and 2 Ge. Through its 4 S, Ge shares edges with 4 Ca, and corners with 6 Ca and 2 Ge (Ge–S–Ge 103°).", "The relaxed crystal is itself among the listed phases, one from OQMD.", "No moments survive from a start with parallel spins.", "The band gap is indirect, from the zone-boundary point k = (0, 0.5, 0.5) to the zone-boundary point k = (0, 0, 0.5). At their nearest, the two edges' k-points lie 0.28 Å⁻¹ apart. The least direct gap lies at the zone-boundary point k = (0, 0, 0.5). Here k is in the reciprocal axes of the conventional cell."]}, "run_times": {"relaxation_and_ground_state": ["The learned potential PET-MAD, first guess at the structure, which DFT may not use (8 atoms): 25 s on 4 vCPUs (AMD EPYC).", "r²SCAN single point, 2 runs (8 atoms): 17 s (50 k-points, spin-polarised) and 18 s (200 k-points) on 4 vCPUs (AMD EPYC).", "r²SCAN relaxation (8 atoms, 50 k-points, 5 steps): 16 s on 4 vCPUs (AMD EPYC).", "r²SCAN single point with band energies, 4 runs (8 atoms, 50 k-points): from 11 s (bands at 14 k-points) to 29 s (bands at 85 k-points) on 4 vCPUs (AMD EPYC), summing to 68 s.", "Together these used 9.6 vCPU-minutes."]}}